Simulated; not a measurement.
{"formula": "C16H12N2O6Zn", "space_group": "P-1", "property": "band gap", "method": {"name": "HSE06, without phonons or spin–orbit coupling, but for the values that name the coupling", "program": "dft", "known_error": "In our tests on 150 semiconductors to which it gave 1 to 4 eV, HSE06 missed the measured gap by 0.3 eV on average, and was up to about 1 eV too narrow in ionic ones."}, "notes": ["HSE06's band edges were sought on its k-mesh, at points where the ground state's bands lie at or near their edges, and where its own levels pointed to a narrower gap. So a place that symmetry doesn't fix is usually taken from those bands, and is only rough.", "Coordinates of k are in the reciprocal axes of the conventional cell."], "values": {"band_gap_eV": 3.77, "gap_type": "indirect", "valence_top_at": "zone-boundary point k = (0, 0.5, −0.5)", "conduction_bottom_at": "Γ", "least_direct_gap_eV": 3.89, "least_direct_gap_at": "near k = (0, 0.33, 0.33)", "band_gap_with_spin_orbit_eV": 3.77}, "structure": {"cell": {"a": 7.927, "b": 7.726, "c": 13.047, "alpha": 101.8, "beta": 102.77, "gamma": 97.38}, "sites": [["N", "2i", 0.0452, 0.4791, 0.2783], ["N", "2i", 0.2153, 0.2881, 0.153], ["H", "2i", -0.0385, 0.3789, 0.5723], ["H", "2i", 0.0231, 0.1136, 0.8432], ["H", "2i", 0.2546, 0.767, 0.1364], ["H", "2i", 0.264, 0.3201, 0.6356], ["H", "2i", 0.2679, 0.9717, 0.7323], ["H", "2i", 0.32, 0.0706, 0.9316], ["H", "2i", 0.4192, 0.6131, 0.0181], ["H", "2i", 0.4247, 0.4392, 0.8286], ["H", "2i", 0.4322, 0.1783, 0.1328], ["H", "2i", 0.4502, 0.084, 0.7334], ["H", "2i", 0.4295, 0.6615, 0.5755], ["H", "2i", 0.4473, 0.7965, 0.6891], ["Zn", "2i", 0.2819, 0.3841, 0.3213], ["C", "2i", -0.0225, 0.2542, 0.9933], ["C", "2i", 0.0187, 0.0386, 0.4671], ["C", "2i", 0.0379, 0.5853, 0.827], ["C", "2i", 0.0346, 0.4279, 0.6565], ["C", "2i", 0.0642, 0.1315, 0.3878], ["C", "2i", 0.055, 0.3165, 0.1055], ["C", "2i", 0.0765, 0.1646, 0.9298], ["C", "2i", 0.196, 0.7177, 0.0501], ["C", "2i", 0.2091, 0.5593, 0.8715], ["C", "2i", 0.204, 0.3944, 0.6928], ["C", "2i", 0.2864, 0.6308, 0.9847], ["C", "2i", 0.2412, 0.1394, 0.979], ["C", "2i", 0.2917, 0.4611, 0.8002], ["C", "2i", 0.3056, 0.2015, 0.0914], ["C", "2i", 0.426, 0.7497, 0.3957], ["C", "2i", 0.4793, 0.9263, 0.4696], ["O", "2i", 0.035, 0.9083, 0.7053], ["O", "2i", 0.2054, 0.2476, 0.4224], ["O", "2i", 0.3798, 0.6204, 0.4364], ["O", "2i", 0.3959, 0.9818, 0.7561], ["O", "2i", 0.4264, 0.7335, 0.2987], ["O", "2i", 0.4738, 0.6795, 0.6543]], "relaxed_in": "r²SCAN+rVV10", "starting_structure": "a measured one from the Crystallography Open Database"}, "ground_state": {"method": "r²SCAN+rVV10", "program": "dft", "energy_above_hull_meV_per_atom": 225, "band_gap_eV": 2.92, "magnetic_order": "none"}, "notes_on_the_results": {"notes": ["Spin–orbit coupling doesn't change the gap in r²SCAN on this structure, and so is taken not to change HSE06's."]}, "run_times": {"this_property": ["HSE06 single point with band energies (74 atoms, 12 k-points, bands at 7 k-points): 59 s on 32 vCPUs (AMD EPYC).", "r²SCAN single point, 2 runs (74 atoms): 13 s (18 k-points) and 27 s (64 k-points) on 16 vCPUs (AMD EPYC).", "r²SCAN single point with band energies, 3 runs (74 atoms, 18 k-points): from 18 s (bands at 15 k-points) to 45 s (bands at 94 k-points) on 16 vCPUs (AMD EPYC), summing to 88 s.", "r²SCAN+SOC single point with band energies (74 atoms, 18 k-points, with a search for the band edges over many further k-points): 53 s on 16 vCPUs (AMD EPYC).", "Together these used 80 vCPU-minutes.", "Of these, the runs added for a study of the band edges with spin–orbit coupling (methods run: r²SCAN, r²SCAN+SOC) used 48 vCPU-minutes.", "A calculation may also rest on runs that weren't added for it."]}}